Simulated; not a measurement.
{"formula": "Ca2HgAsP", "space_group": "Cmc2_1", "property": "Bader charges", "method": {"name": "r²SCAN, with Bader's analysis of the density", "program": "our DFT code", "known_error": "In our tests on over 100 crystals, our DFT code's and VASP's mean charges of an element differed by 0.01 e in the median, and by about 0.3 e at most, in perchlorates, where our DFT code's match a calculation with all the electrons."}, "notes": ["A Bader charge is not an oxidation state: in a salt it's usually smaller, and in an alloy it also counts how the atoms share the space.", "Our own script averages the atoms' charges, and gives any maximum of the density on a bond between two like atoms of a non-metal or metalloid to those atoms.", "The values leave out spin–orbit coupling."], "caution": "The crystal's structure or ground state is in some doubt; see the notes after the results.", "structure": {"cell": {"a": 4.241, "b": 16.06, "c": 7.214}, "sites": [["Ca", "4a", 0, 0.0352, 0], ["Ca", "4a", 0, 0.2049, 0.3642], ["Hg", "4a", 0, 0.4009, 0.1682], ["As", "4a", 0, 0.4317, 0.7887], ["P", "4a", 0, 0.1799, 0.7683]], "relaxed_in": "r²SCAN", "starting_structure": "a calculated one from the Open Quantum Materials Database"}, "values": {"mean_charges_e": {"Ca": 1.44, "Hg": -0.19, "As": -1.39, "P": -1.31}, "mean_basin_volumes_Å3": {"Ca": 14.6, "Hg": 25.7, "As": 34.4, "P": 33.6}}, "ground_state": {"method": "r²SCAN", "program": "our DFT code", "energy_above_hull_meV_per_atom": 17, "magnetic_order": "none"}, "notes_on_the_results": {"notes": ["The remaining notes are on the crystal's structure and ground state.", "Without spin–orbit coupling, a narrow gap in r²SCAN of a compound of Sb, Te, Hg or Tl can be too wide as well as too narrow."]}, "run_times": {"this_property": ["Our DFT code, r²SCAN single point with Bader charges (10 atoms, 162 k-points): 62 s on 4 vCPUs (Intel Xeon)."]}}